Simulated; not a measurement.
{"formula": "Pd3AgAu", "space_group": "C2/m", "property": "orbital make-up of the electronic states", "method": {"name": "r²SCAN, with Löwdin's projections of the states", "program": "our DFT code", "known_error": "In our tests on 61 crystals, our DFT code and VASP agreed within 0.05 eV on a centre and 1 point on a share nine times in ten, but another choice of orbitals often changes a share by 10 to 60% of itself, and typically moves a centre by 0.1 eV, or by 0.3 for an early metal's d and 0.7 for a metal's p."}, "notes": ["Our DFT code projects the states on free atoms' orbitals, made orthogonal by Löwdin's method, and our own script averages over energy, so counts and shares are approximate.", "A shell's centre is the mean energy of the middle 80% of its filled states, over all its element's atoms, and its marks are the means around their 10% and 90% points. Its count includes its share of the bonds, so a formally empty shell has one too.", "Energies are from the Fermi level, and states are counted down to −12 eV. A shell may have gaps between its marks, so its centre is a mean and needn't be a level. Weight in a distant band can pull a mark far out, and the centre too.", "Densities of states are of both spins, and are converged to about 5%, except beside narrow peaks and in dips. Those at the Fermi level are averaged over about 0.1 eV, so beside a steep edge they take in its tail.", "The rest of the states lies in shells that aren't named, such as most elements' outer s, or in no orbital, as between the atoms. Most metals' empty p shells aren't projected on, so their neighbours' counts and shares take in part of that weight.", "These states are calculated without spin–orbit coupling, which would split Au 5d."], "caution": "The crystal's structure or ground state is in some doubt; see the notes after the results.", "values": {"filled_shells": {"Pd 4d": {"electrons_per_atom": 9.4, "centre_eV": -2.09, "lower_mark_eV": -4.4, "upper_mark_eV": -0.4}, "Ag 4d": {"electrons_per_atom": 9.8, "centre_eV": -4.2, "lower_mark_eV": -5.5, "upper_mark_eV": -2.1}, "Au 5d": {"electrons_per_atom": 9.7, "centre_eV": -3.94, "lower_mark_eV": -5.5, "upper_mark_eV": -1.4}}, "states_at_the_fermi_level_per_eV_per_atom": 0.91, "mean_states_per_eV_per_atom_in_ranges_from_the_fermi_level": {"−1.5 to 0 eV": 1.71, "−0.3 to 0 eV": 1.53, "0 to 0.3 eV": 0.47, "0 to 1.5 eV": 0.31}, "shares_at_the_fermi_level_percent": {"Pd 4d": 84, "Au 5d": 6, "Ag 4d": 2, "the rest": 9}, "states_at_the_fermi_level_per_eV_per_atom_of_its_element": {"Pd 4d": 1.28, "Ag 4d": 0.077, "Au 5d": 0.26}}, "structure": {"cell": {"a": 14.44, "b": 3.97, "c": 5.645, "beta": 101.51}, "sites": [["Pd", "4i", 0.0008, 0, 0.2549], ["Pd", "4i", 0.2002, 0, 0.3563], ["Pd", "4i", 0.4009, 0, 0.4506], ["Ag", "4i", 0.1991, 0, 0.8471], ["Au", "4i", 0.4001, 0, 0.9464]], "relaxed_in": "r²SCAN", "starting_structure": "a calculated one from the Alexandria database"}, "ground_state": {"method": "r²SCAN", "program": "our DFT code", "energy_above_hull_meV_per_atom": 14, "magnetic_order": "ferromagnetic", "kind_of_order_is_decided_in_this_method": false}, "notes_on_the_results": {"notes": ["Within 1.5 eV of the Fermi level the density of states, per eV and atom and averaged over about 0.1 eV, is highest (1.95) at −0.40 eV. Within 1.5 eV of the Fermi level it is lowest (0.26) at +0.95 eV.", "The remaining notes are on the crystal's structure and ground state.", "The magnetic order is undecided, since the lowest states are too close to rank with confidence. DFT often gives a metal weak moments that the real one lacks, so this one's may not be real.", "The moments vanish in a run with spin–orbit coupling, so the magnetic order that is given may exist only without it."]}, "run_times": {"this_property": ["Our DFT code, r²SCAN single point with density of states (10 atoms, 567 k-points, 3,468-point k-mesh for the density of states, spin-polarised): 2.7 min on 16 vCPUs (AMD EPYC)."]}}